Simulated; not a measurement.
{"formula": "HgSnS", "space_group": "P2_1/m", "property": "band gap", "method": {"name": "HSE06, without phonons or spin–orbit coupling, but for the values that name the coupling", "program": "dft", "known_error": "In our tests HSE06 closed several narrow gaps, of up to 0.3 eV, and an optical one of 0.75 eV. A zero can also be false where the real crystal has a lower symmetry."}, "notes": ["The calculation keeps the crystal's symmetry, so it could miss a gap that needs orbitals or charges to order, or atoms to pair."], "caution": "The crystal's structure or ground state is in some doubt; see the notes after the results.", "values": {"band_gap_eV": 0.0, "band_gap_with_spin_orbit_eV": 0.0}, "structure": {"cell": {"a": 6.29, "b": 3.923, "c": 7.184, "beta": 112.18}, "sites": [["Hg", "2e", 0.072, 0.25, 0.3725], ["Sn", "2e", 0.2454, 0.25, 0.005], ["S", "2e", 0.5005, 0.25, 0.7837]], "relaxed_in": "r²SCAN+rVV10", "starting_structure": "a calculated one from the Alexandria database"}, "ground_state": {"method": "r²SCAN+rVV10", "program": "dft", "energy_above_hull_meV_per_atom": 92, "band_gap_eV": 0.0, "band_gap_with_spin_orbit_eV": 0.0, "magnetic_order": "none"}, "notes_on_the_results": {"notes": ["The valence and conduction bands overlap, by at least 0.06 eV.", "When HSE06 is made self-consistent with spin–orbit coupling, any gap is still under 0.05 eV.", "The remaining notes are on the crystal's structure and ground state.", "The ground state's bands, in r²SCAN+rVV10, touch or overlap only slightly, and that functional can close a real gap."]}, "run_times": {"this_property": ["HSE06 single point with band energies (6 atoms, 96 k-points, bands at 7 k-points): 21 s on 16 vCPUs (AMD EPYC).", "HSE06+SOC single point with band energies (6 atoms, 96 k-points, bands at 3 k-points): 2.5 min on 16 vCPUs (AMD EPYC).", "Together these used 46 vCPU-minutes."]}}